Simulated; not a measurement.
{"formula": "BaAgSeF", "space_group": "P4/nmm", "property": "point defect", "of": {"defect": "N on Se's site"}, "method": {"name": "HSE06 supercell at one k-point, with the atoms held where r²SCAN left them after a search in PBEsol, and corrected for its size", "program": "VASP 6.6.1, with our DFT code for the band gap and the permittivities, and pydefect 0.10.1 for the correction"}, "notes": ["Charges from +3 to −1 were calculated, in a supercell of 48 atoms whose images lie 9.7 Å apart. There, at one mean-value k-point, away from Γ, VASP relaxed 16 defect structures with PBEsol, and then, with r²SCAN, the best at each charge that the defect held. A relaxation stops, often at its first step in the second functional, once it is predicted to gain under 4 meV more in the first or 8 meV in the second, and that gain is counted. One that runs out of steps may have up to 50 meV left. The size correction (after Kumagai and Oba) uses a static permittivity of 12.7 to 14.8 by axis.", "Each charge's spin was chosen at a k-point that splits degenerate levels, and in PBEsol unless another came close there, so a higher one may be the true one. Only the nearest neighbours are listed, so longer bonds may be left out.", "The remaining notes are on the crystal's structure and ground state.", "r²SCAN puts Cu's and Ag's filled d levels too high, so such a compound's gap is typically 0.6 to 1.1 eV too narrow, and can close."], "structure": {"origin_choice": 2, "cell": {"a": 4.354, "c": 9.489}, "sites": [["Ag", "2a", 0.75, 0.25, 0], ["Ba", "2c", 0.25, 0.25, 0.3411], ["Se", "2c", 0.25, 0.25, 0.8185], ["F", "2b", 0.75, 0.25, 0.5]], "relaxed_in": "r²SCAN", "starting_structure": "a calculated one from the Materials Project"}, "values": {"host_band_gap_eV": 2.27, "stable_charges": [1, 0, -1], "transition_levels": [{"charges": "+1/0", "above_valence_band_eV": 0.3, "below_conduction_band_eV": 1.97}, {"charges": "0/-1", "above_valence_band_eV": 1.22, "below_conduction_band_eV": 1.05}]}, "ground_state": {"method": "r²SCAN", "program": "our DFT code", "energy_above_hull_meV_per_atom": 0, "magnetic_order": "none"}, "notes_on_the_results": {"notes": ["VASP then ran HSE06 on three of the defect's structures and on the perfect cell, with the atoms held. Those are the states that were stable in r²SCAN or might become so, and the hybrid hasn't tested any other charge. The valence-band top is the perfect cell's highest level, moved by r²SCAN's step from its k-point to the true top, and the gap of 2.3 eV is HSE06's by our DFT code.", "As the Fermi level rises through the gap, the defect's charge goes from +1 to 0, then −1. (+1/0) lies 0.30 eV above the valence-band top and 1.97 eV below the conduction-band bottom. (0/−1) lies 1.22 eV above the valence-band top and 1.05 eV below the conduction-band bottom.", "Counting from the valence-band top, the study from r²SCAN's energies, in the same gap, has (+1/0) at 0.28 eV; (0/−1) at 1.24 eV.", "At a charge of −1, it has 4 Ag at 2.29 to 2.41 Å and 4 Ba at 3.37 to 3.40 Å, where Se had 4 Ag at 2.78 Å and 4 Ba at 3.43 Å. At a charge of 0, with one unpaired electron and 85% of the atoms' spin on one N, it has 3 Ag at 2.19 to 2.99 Å and 4 Ba at 3.15 to 3.44 Å, where Se had 4 Ag at 2.78 Å and 4 Ba at 3.43 Å (of which 1 Ag is now 3.26 Å away), and 2 Ag atoms have moved 0.7 Å towards the defect's site. At a charge of +1, with two unpaired electrons and 59% of the atoms' spin on one N, it has 4 Ag at 2.20 to 2.31 Å, where Se had 4 Ag at 2.78 Å and 4 Ba at 3.43 Å (of which 4 Ba are now 3.85 Å away), and lies 0.7 Å off the site."], "on_the_method": {"known_error": "Only two deep acceptors' levels were checked, which were 0.06 and 0.13 eV deeper than measured."}}, "run_times": {"this_property": ["Our DFT code, r²SCAN single point (8 atoms, 64 k-points): 11 s on 4 vCPUs (AMD EPYC).", "Our DFT code, HSE06 single point (8 atoms, 64 k-points): 13 s on 16 vCPUs (AMD EPYC).", "Our DFT code, r²SCAN single point with band energies (8 atoms, 147 k-points, bands at 4 k-points): 11 s on 4 vCPUs (AMD EPYC).", "Our DFT code, r²SCAN DFPT Γ-point phonons, permittivity and Born charges with their ground state (8 atoms, 72 k-points, further k-points of its own for the field's response): 31 s on 16 vCPUs (AMD EPYC).", "pydefect, finite-size charge corrections, 18 runs: 1 to 5 s each on 4 vCPUs, summing to 48 s.", "Its runs, timed or not, include those on the perfect crystal, and the semilocal search for the defect's structures."]}}